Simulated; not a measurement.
{"formula": "BaNiPaSe4", "space_group": "P2_1/m", "property": "plasma frequency and Fermi velocity", "method": {"name": "r²SCAN+rVV10", "program": "The DFT code and BoltzTraP2 26.3.1", "known_error": "In our tests on 28 metals, its plasma frequencies missed the measured ones by 13% in the median and were mostly too high, most of all in the magnets Fe and FeSn, at 1.7 and 2.6 times the measured."}, "notes": ["BoltzTraP2 interpolated the bands from 464 irreducible k-points. The sums over the Fermi surface are at 300 K, without spin–orbit coupling. The plasma frequency is Drude's, unscreened. All electrons are taken to have one mean free path λ, which isn't calculated. Correlations that make electrons heavier are left out.", "In reality an actinide's 5f bands are much changed by spin–orbit coupling and by correlation, which are left out, so these figures are only a rough guide wherever those bands reach the Fermi level.", "The remaining notes are on the crystal's structure and ground state.", "Few compounds of Pa have been made, so a missing competing phase is likelier than usual.", "r²SCAN puts the filled 5f levels of protactinium too high and the empty ones too low, which can close a gap."], "caution": "Some of these results are doubtful; see the notes after them.", "structure": {"cell": {"a": 6.651, "b": 6.125, "c": 8.842, "beta": 108.06}, "sites": [["Ba", "2e", 0.2426, 0.25, 0.0552], ["Ni", "2e", 0.7586, 0.25, 0.6645], ["Pa", "2e", 0.2629, 0.25, 0.5596], ["Se", "2e", 0.5797, 0.25, 0.8568], ["Se", "2e", 0.5687, 0.25, 0.4021], ["Se", "4f", 0.0195, 0.511, 0.7149]], "relaxed_in": "r²SCAN+rVV10", "starting_structure": "a calculated one from the Alexandria database"}, "values": {"plasma_frequency_eV": 1.83, "rms_fermi_velocity_1e5_m_per_s": 3.59, "resistivity_times_mean_free_path_1e-16_ohm_m2": 53.5, "lowest_plasma_frequency_eV": 0.22, "highest_plasma_frequency_eV": 3.15, "resistivity_times_mean_free_path_along_best_axis_1e-16_ohm_m2": 18.2, "resistivity_times_mean_free_path_along_worst_axis_1e-16_ohm_m2": null}, "ground_state": {"method": "r²SCAN+rVV10", "program": "dft", "energy_above_hull_meV_per_atom": 48, "magnetic_order": "none"}, "notes_on_the_results": {"notes": ["The plasma frequency is 3.15 eV along b, 0.37 at 9° from [10−1] and 0.22 at 8° from [101], with a root mean square of 1.83. On their own k-mesh, these sums have 0.24 states per eV and atom at the Fermi level.", "The resistivity times λ is 18.2 × 10⁻¹⁶ Ω m² along b, 1100 at 7° from [10−1] and 3400 at 10° from [101], with a harmonic mean of 53.5. A product of over 999 isn't given as a value, since it is only rough, and the k-mesh's noise can make it far too low.", "Its free electrons move almost only along one direction. Such a metal often opens a gap by a Peierls distortion, which needs a larger cell or less symmetry than the relaxation allows."]}, "run_times": {"this_property": ["r²SCAN+rVV10 single point with band energies, 5 runs (14 atoms, 150 k-points): from 32 s (bands at 70 k-points) to 59 s (bands at 320 k-points) on 16 vCPUs (Intel Xeon), summing to 3.7 min.", "BoltzTraP2, band interpolation and Boltzmann transport, 3 runs (14 atoms, 6 bands): from 2 s (70 irreducible k-points) to 3 s (464 irreducible k-points) on 4 vCPUs (AMD EPYC), summing to 8 s.", "Together these used 60 vCPU-minutes."]}}